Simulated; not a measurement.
{"formula": "Au7In2Ge2", "space_group": "C2/m", "property": "orbital make-up of the electronic states", "method": {"name": "r²SCAN, with Löwdin's projections of the states", "program": "our DFT code", "known_error": "In our tests on 61 crystals, our DFT code and VASP agreed within 0.05 eV on a centre and 1 point on a share nine times in ten, but another choice of orbitals often changes a share by 10 to 60% of itself, and typically moves a centre by 0.1 eV, or by 0.3 for an early metal's d and 0.7 for a metal's p."}, "notes": ["Our DFT code projects the states on free atoms' orbitals, made orthogonal by Löwdin's method, and our own script averages over energy, so counts and shares are approximate.", "A shell's centre is the mean energy of the middle 80% of its filled states, over all its element's atoms, and its marks are the means around their 10% and 90% points. Its count includes its share of the bonds, so a formally empty shell has one too.", "Energies are from the Fermi level, and states are counted down to −12 eV, or −17 for In 5s, In 5p, Ge 4s and Ge 4p. A shell may have gaps between its marks, so its centre is a mean and needn't be a level. Weight in a distant band can pull a mark far out, and the centre too.", "Densities of states are of both spins, and are converged to about 5%, except beside narrow peaks and in dips. Those at the Fermi level are averaged over about 0.1 eV, so beside a steep edge they take in its tail.", "The rest of the states lies in shells that aren't named, such as most elements' outer s, or in no orbital, as between the atoms. Most metals' empty p shells aren't projected on, so their neighbours' counts and shares take in part of that weight.", "These states are calculated without spin–orbit coupling, which would split Au 5d and In 5p."], "structure": {"cell": {"a": 8.17, "b": 7.787, "c": 6.938, "beta": 100.66}, "sites": [["Au", "2a", 0, 0, 0], ["Au", "4i", 0.21, 0, 0.3825], ["Au", "8j", 0.1098, 0.3075, 0.85], ["In", "4i", 0.2999, 0, 0.7888], ["Ge", "4h", 0, 0.2049, 0.5]], "relaxed_in": "r²SCAN", "starting_structure": "a calculated one from the Alexandria database"}, "values": {"filled_shells": {"Au 5d": {"electrons_per_atom": 9.6, "centre_eV": -4.8, "lower_mark_eV": -6.3, "upper_mark_eV": -3.1}, "In 5s": {"electrons_per_atom": 1.4, "centre_eV": -5.59, "lower_mark_eV": -8.8, "upper_mark_eV": -1.0}, "In 5p": {"electrons_per_atom": 2.1, "centre_eV": -4.16, "lower_mark_eV": -8.5, "upper_mark_eV": -0.7}, "Ge 4s": {"electrons_per_atom": 1.7, "centre_eV": -8.33, "lower_mark_eV": -10.9, "upper_mark_eV": -1.8}, "Ge 4p": {"electrons_per_atom": 2.6, "centre_eV": -3.94, "lower_mark_eV": -7.3, "upper_mark_eV": -0.7}}, "states_at_the_fermi_level_per_eV_per_atom": 0.3, "mean_states_per_eV_per_atom_in_ranges_from_the_fermi_level": {"−1.5 to 0 eV": 0.3, "−0.3 to 0 eV": 0.3, "0 to 0.3 eV": 0.28, "0 to 1.5 eV": 0.34}, "shares_at_the_fermi_level_percent": {"Ge 4p": 24, "In 5p": 20, "Au 5d": 17, "In 5s": 9, "Ge 4s": 5, "the rest": 26}, "states_at_the_fermi_level_per_eV_per_atom_of_its_element": {"Au 5d": 0.08, "In 5s": 0.14, "In 5p": 0.33, "Ge 4s": 0.078, "Ge 4p": 0.38}}, "ground_state": {"method": "r²SCAN", "program": "our DFT code", "energy_above_hull_meV_per_atom": 47, "magnetic_order": "none"}, "notes_on_the_results": {"notes": ["Within 1.5 eV of the Fermi level the density of states, per eV and atom and averaged over about 0.1 eV, is highest (0.41) at +1.40 eV. Within 1.5 eV of the Fermi level it is lowest (0.26) at −1.20 eV."]}, "run_times": {"this_property": ["Our DFT code, r²SCAN single point with density of states (11 atoms, 245 k-points, 1,440-point k-mesh for the density of states): 51 s on 16 vCPUs (AMD EPYC)."]}}